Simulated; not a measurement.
{"series": "A free film of a compound in the phase tetragonal (P4₂/nmc) with (110) faces, 6 layers of cations thick, at its crystal's own lattice, with 2 × (HCl taken up) on each face of the cell", "what_changes": "the compound", "about": "These values are gathered from the members' own records, and the series may have further members that aren't given here. A pair of members is compared in the methods that have both. The methods disagree on it if two put it in opposite orders, each by more than any stated margin, and it's otherwise too close to tell if one is within that margin. Signs are counted likewise. A percentage is null where the mean size is within the margin. Agreement between methods doesn't show that they're right.", "quantities": [{"quantity": "the mean surface energy of its two faces, against free HCl at 0 K, in J/m²", "methods_and_checks": ["Single points, in VASP unless another code is named, on r²SCAN+rVV10 structures that the learned potential PET-MAD searched, at 0 K with static nuclei. One-shot HSE06 is HSE06's energy and levels on r²SCAN+rVV10's orbitals, without self-consistency. It hasn't been checked against measurements. A search with twice the effort, from another seed, found a lower form, by over 0.02 J/m², in 3 of 34 films with an ending or moved ions that keep their phase. The largest gain was 0.09 J/m², or 8% of their mean surface energy. The records give the forms so found, but a film with no such start may have missed as much."], "members": [{"member": "HfO2", "note": "A film that we count as having left this phase is 0.44 J/m² lower in r²SCAN+rVV10. Any faces with which it leaves its phase are passed over, so its faces needn't be those that it has at other thicknesses.", "r²SCAN+rVV10": 0.035, "r²SCAN": 0.045, "PBEsol": -0.005, "LDA": -0.253, "one-shot HSE06": 0.122, "HSE06": 0.116}, {"member": "ZrO2", "note": "A film that we count as having left this phase is 0.28 J/m² lower in r²SCAN+rVV10. Any faces with which it leaves its phase are passed over, so its faces needn't be those that it has at other thicknesses. The bare film that its change counts from is only metastable, 0.54 J/m² over one that has left the phase, in r²SCAN+rVV10.", "r²SCAN+rVV10": -0.012, "r²SCAN": 0.006, "PBEsol": -0.023, "LDA": -0.264, "one-shot HSE06": 0.098, "HSE06": 0.093}, {"member": "Hf0.5Zr0.5O2", "note": "A film that we count as having left this phase is 0.33 J/m² lower in r²SCAN+rVV10. Any faces with which it leaves its phase are passed over, so its faces needn't be those that it has at other thicknesses. The bare film that its change counts from is only metastable, 0.64 J/m² over one that has left the phase, in r²SCAN+rVV10.", "r²SCAN+rVV10": -0.009, "r²SCAN": 0.004, "PBEsol": -0.027, "LDA": -0.273, "one-shot HSE06": 0.091, "HSE06": 0.085}], "agreement": {"margin": 0.02, "all methods": {"on_each_member's_sign": {"agree": 0, "disagree": 3}, "on_each_pair's_order": {"agree": 0, "disagree": 0, "too_close_to_tell": 3}}, "r²SCAN against r²SCAN+rVV10": {"on_each_member's_sign": {"agree": 1, "disagree": 0, "too_close_to_tell": 2}, "on_each_pair's_order": {"agree": 2, "disagree": 0, "too_close_to_tell": 1}, "mean_difference": 0.0137, "mean_absolute_difference_as_percent_of_the_mean_size": null, "mean_absolute_difference_in_changes_between_members_as_percent_of_their_mean_size": 17.0}, "PBEsol against r²SCAN+rVV10": {"on_each_member's_sign": {"agree": 0, "disagree": 0, "too_close_to_tell": 3}, "on_each_pair's_order": {"agree": 1, "disagree": 0, "too_close_to_tell": 2}, "mean_difference": -0.023, "mean_absolute_difference_as_percent_of_the_mean_size": null, "mean_absolute_difference_in_changes_between_members_as_percent_of_their_mean_size": 61.7}, "LDA against r²SCAN+rVV10": {"on_each_member's_sign": {"agree": 0, "disagree": 1, "too_close_to_tell": 2}, "on_each_pair's_order": {"agree": 0, "disagree": 0, "too_close_to_tell": 3}, "mean_difference": -0.268, "mean_absolute_difference_as_percent_of_the_mean_size": null, "mean_absolute_difference_in_changes_between_members_as_percent_of_their_mean_size": 76.6}, "one-shot HSE06 against r²SCAN+rVV10": {"on_each_member's_sign": {"agree": 1, "disagree": 0, "too_close_to_tell": 2}, "on_each_pair's_order": {"agree": 2, "disagree": 0, "too_close_to_tell": 1}, "mean_difference": 0.099, "mean_absolute_difference_as_percent_of_the_mean_size": null, "mean_absolute_difference_in_changes_between_members_as_percent_of_their_mean_size": 48.9}, "HSE06 against r²SCAN+rVV10": {"on_each_member's_sign": {"agree": 1, "disagree": 0, "too_close_to_tell": 2}, "on_each_pair's_order": {"agree": 2, "disagree": 0, "too_close_to_tell": 1}, "mean_difference": 0.0933, "mean_absolute_difference_as_percent_of_the_mean_size": null, "mean_absolute_difference_in_changes_between_members_as_percent_of_their_mean_size": 51.1}}}, {"quantity": "the film's energy over the compound's usual crystal, against free HCl at 0 K, in meV per cation", "methods_and_checks": ["Single points, in VASP unless another code is named, on r²SCAN+rVV10 structures that the learned potential PET-MAD searched, at 0 K with static nuclei. One-shot HSE06 is HSE06's energy and levels on r²SCAN+rVV10's orbitals, without self-consistency. It hasn't been checked against measurements. A search with twice the effort, from another seed, found a lower form, by over 0.02 J/m², in 3 of 34 films with an ending or moved ions that keep their phase. The largest gain was 0.09 J/m², or 8% of their mean surface energy. The records give the forms so found, but a film with no such start may have missed as much."], "members": [{"member": "HfO2", "note": "A film that we count as having left this phase is 0.44 J/m² lower in r²SCAN+rVV10. Any faces with which it leaves its phase are passed over, so its faces needn't be those that it has at other thicknesses.", "r²SCAN+rVV10": 137.2, "r²SCAN": 159.8, "PBEsol": 133.4, "LDA": 46.1, "one-shot HSE06": 188.6, "HSE06": 186.2}, {"member": "ZrO2", "note": "A film that we count as having left this phase is 0.28 J/m² lower in r²SCAN+rVV10. Any faces with which it leaves its phase are passed over, so its faces needn't be those that it has at other thicknesses. The bare film that its change counts from is only metastable, 0.54 J/m² over one that has left the phase, in r²SCAN+rVV10.", "r²SCAN+rVV10": 57.6, "r²SCAN": 81.4, "PBEsol": 72.4, "LDA": -17.8, "one-shot HSE06": 123.6, "HSE06": 120.8}, {"member": "Hf0.5Zr0.5O2", "note": "A film that we count as having left this phase is 0.33 J/m² lower in r²SCAN+rVV10. Any faces with which it leaves its phase are passed over, so its faces needn't be those that it has at other thicknesses. The bare film that its change counts from is only metastable, 0.64 J/m² over one that has left the phase, in r²SCAN+rVV10.", "r²SCAN+rVV10": 92.4, "r²SCAN": 115.1, "PBEsol": 99.2, "LDA": 10.1, "one-shot HSE06": 150.7, "HSE06": 148.0}], "agreement": {"margin": 3.0, "all methods": {"on_each_member's_sign": {"agree": 2, "disagree": 1}, "on_each_pair's_order": {"agree": 3, "disagree": 0}}, "r²SCAN against r²SCAN+rVV10": {"on_each_member's_sign": {"agree": 3, "disagree": 0}, "on_each_pair's_order": {"agree": 3, "disagree": 0}, "mean_difference": 23.0, "mean_absolute_difference_as_percent_of_the_mean_size": 24.1, "mean_absolute_difference_in_changes_between_members_as_percent_of_their_mean_size": 1.5}, "PBEsol against r²SCAN+rVV10": {"on_each_member's_sign": {"agree": 3, "disagree": 0}, "on_each_pair's_order": {"agree": 3, "disagree": 0}, "mean_difference": 5.93, "mean_absolute_difference_as_percent_of_the_mean_size": 8.8, "mean_absolute_difference_in_changes_between_members_as_percent_of_their_mean_size": 23.4}, "LDA against r²SCAN+rVV10": {"on_each_member's_sign": {"agree": 2, "disagree": 1}, "on_each_pair's_order": {"agree": 3, "disagree": 0}, "mean_difference": -82.9, "mean_absolute_difference_as_percent_of_the_mean_size": 86.6, "mean_absolute_difference_in_changes_between_members_as_percent_of_their_mean_size": 19.7}, "one-shot HSE06 against r²SCAN+rVV10": {"on_each_member's_sign": {"agree": 3, "disagree": 0}, "on_each_pair's_order": {"agree": 3, "disagree": 0}, "mean_difference": 58.6, "mean_absolute_difference_as_percent_of_the_mean_size": 61.2, "mean_absolute_difference_in_changes_between_members_as_percent_of_their_mean_size": 18.3}, "HSE06 against r²SCAN+rVV10": {"on_each_member's_sign": {"agree": 3, "disagree": 0}, "on_each_pair's_order": {"agree": 3, "disagree": 0}, "mean_difference": 55.9, "mean_absolute_difference_as_percent_of_the_mean_size": 58.4, "mean_absolute_difference_in_changes_between_members_as_percent_of_their_mean_size": 17.8}}}, {"quantity": "the film's gap, in eV", "methods_and_checks": ["Single points, in VASP unless another code is named, on r²SCAN+rVV10 structures that the learned potential PET-MAD searched, at 0 K with static nuclei. One-shot HSE06 is HSE06's energy and levels on r²SCAN+rVV10's orbitals, without self-consistency. The crystals' ionisation energies in HSE06, one-shot or self-consistent, against 9 from photoemission on oxides and GaN: 7% off on average (our mark is 10%), and 3 are too large in size; the changes between them are 71% off (mark 50%), and 24 of 27 go the right way. This missed our marks. A search with twice the effort, from another seed, found a lower form, by over 0.02 J/m², in 3 of 34 films with an ending or moved ions that keep their phase. The largest gain was 0.09 J/m², or 8% of their mean surface energy. The records give the forms so found, but a film with no such start may have missed as much. With hydrogen on the faces, the levels depend on which of several nearly tied arrangements is lowest. In 33 of our first 94 watered films with several forms, those within 0.1 eV of each other differed by over 0.5 eV in the vacuum's step, and by up to 1.9 eV, or 30% of an ionisation energy. One-shot gaps are wider than self-consistent ones by 10% in TiO2, 32% in CeO2, and within 5% of them in our other compounds that had both."], "members": [{"member": "HfO2", "note": "A film that we count as having left this phase is 0.44 J/m² lower in r²SCAN+rVV10. Any faces with which it leaves its phase are passed over, so its faces needn't be those that it has at other thicknesses.", "r²SCAN+rVV10": 4.34, "one-shot HSE06": 5.49, "HSE06": 5.3}, {"member": "ZrO2", "note": "A film that we count as having left this phase is 0.28 J/m² lower in r²SCAN+rVV10. Any faces with which it leaves its phase are passed over, so its faces needn't be those that it has at other thicknesses. The bare film that its change counts from is only metastable, 0.54 J/m² over one that has left the phase, in r²SCAN+rVV10.", "r²SCAN+rVV10": 3.82, "one-shot HSE06": 4.97, "HSE06": 4.8}, {"member": "Hf0.5Zr0.5O2", "note": "A film that we count as having left this phase is 0.33 J/m² lower in r²SCAN+rVV10. Any faces with which it leaves its phase are passed over, so its faces needn't be those that it has at other thicknesses. The bare film that its change counts from is only metastable, 0.64 J/m² over one that has left the phase, in r²SCAN+rVV10.", "r²SCAN+rVV10": 3.98, "one-shot HSE06": 5.15, "HSE06": 4.98}], "agreement": {"margin": 0.05, "all methods": {"on_each_member's_sign": {"agree": 3, "disagree": 0}, "on_each_pair's_order": {"agree": 3, "disagree": 0}}, "one-shot HSE06 against r²SCAN+rVV10": {"on_each_member's_sign": {"agree": 3, "disagree": 0}, "on_each_pair's_order": {"agree": 3, "disagree": 0}, "mean_difference": 1.16, "mean_absolute_difference_as_percent_of_the_mean_size": 28.6, "mean_absolute_difference_in_changes_between_members_as_percent_of_their_mean_size": 3.8}, "HSE06 against r²SCAN+rVV10": {"on_each_member's_sign": {"agree": 3, "disagree": 0}, "on_each_pair's_order": {"agree": 3, "disagree": 0}, "mean_difference": 0.98, "mean_absolute_difference_as_percent_of_the_mean_size": 24.2, "mean_absolute_difference_in_changes_between_members_as_percent_of_their_mean_size": 7.7}}}, {"quantity": "the crystal's ionisation energy through the film's faces, as their mean, in eV", "methods_and_checks": ["Single points, in VASP unless another code is named, on r²SCAN+rVV10 structures that the learned potential PET-MAD searched, at 0 K with static nuclei. One-shot HSE06 is HSE06's energy and levels on r²SCAN+rVV10's orbitals, without self-consistency. The crystals' ionisation energies in HSE06, one-shot or self-consistent, against 9 from photoemission on oxides and GaN: 7% off on average (our mark is 10%), and 3 are too large in size; the changes between them are 71% off (mark 50%), and 24 of 27 go the right way. This missed our marks. A search with twice the effort, from another seed, found a lower form, by over 0.02 J/m², in 3 of 34 films with an ending or moved ions that keep their phase. The largest gain was 0.09 J/m², or 8% of their mean surface energy. The records give the forms so found, but a film with no such start may have missed as much. With hydrogen on the faces, the levels depend on which of several nearly tied arrangements is lowest. In 33 of our first 94 watered films with several forms, those within 0.1 eV of each other differed by over 0.5 eV in the vacuum's step, and by up to 1.9 eV, or 30% of an ionisation energy. One-shot gaps are wider than self-consistent ones by 10% in TiO2, 32% in CeO2, and within 5% of them in our other compounds that had both."], "members": [{"member": "HfO2", "note": "A film that we count as having left this phase is 0.44 J/m² lower in r²SCAN+rVV10. Any faces with which it leaves its phase are passed over, so its faces needn't be those that it has at other thicknesses.", "r²SCAN+rVV10": 8.91, "one-shot HSE06": 9.62, "HSE06": 9.67}, {"member": "ZrO2", "note": "A film that we count as having left this phase is 0.28 J/m² lower in r²SCAN+rVV10. Any faces with which it leaves its phase are passed over, so its faces needn't be those that it has at other thicknesses. The bare film that its change counts from is only metastable, 0.54 J/m² over one that has left the phase, in r²SCAN+rVV10.", "r²SCAN+rVV10": 8.97, "one-shot HSE06": 9.69, "HSE06": 9.74}, {"member": "Hf0.5Zr0.5O2", "note": "A film that we count as having left this phase is 0.33 J/m² lower in r²SCAN+rVV10. Any faces with which it leaves its phase are passed over, so its faces needn't be those that it has at other thicknesses. The bare film that its change counts from is only metastable, 0.64 J/m² over one that has left the phase, in r²SCAN+rVV10.", "r²SCAN+rVV10": 8.88, "one-shot HSE06": 9.59, "HSE06": 9.62}], "agreement": {"margin": 0.05, "all methods": {"on_each_member's_sign": {"agree": 3, "disagree": 0}, "on_each_pair's_order": {"agree": 2, "disagree": 0, "too_close_to_tell": 1}}, "one-shot HSE06 against r²SCAN+rVV10": {"on_each_member's_sign": {"agree": 3, "disagree": 0}, "on_each_pair's_order": {"agree": 2, "disagree": 0, "too_close_to_tell": 1}, "mean_difference": 0.713, "mean_absolute_difference_as_percent_of_the_mean_size": 8.0, "mean_absolute_difference_in_changes_between_members_as_percent_of_their_mean_size": 11.1}, "HSE06 against r²SCAN+rVV10": {"on_each_member's_sign": {"agree": 3, "disagree": 0}, "on_each_pair's_order": {"agree": 2, "disagree": 0, "too_close_to_tell": 1}, "mean_difference": 0.757, "mean_absolute_difference_as_percent_of_the_mean_size": 8.5, "mean_absolute_difference_in_changes_between_members_as_percent_of_their_mean_size": 33.3}}}, {"quantity": "the energy of the change from the bare film, against free HCl at 0 K, in eV for each (HCl taken up)", "methods_and_checks": ["Single points, in VASP unless another code is named, on r²SCAN+rVV10 structures that the learned potential PET-MAD searched, at 0 K with static nuclei. One-shot HSE06 is HSE06's energy and levels on r²SCAN+rVV10's orbitals, without self-consistency. It hasn't been checked against measurements. A search with twice the effort, from another seed, found a lower form, by over 0.02 J/m², in 3 of 34 films with an ending or moved ions that keep their phase. The largest gain was 0.09 J/m², or 8% of their mean surface energy. The records give the forms so found, but a film with no such start may have missed as much."], "members": [{"member": "HfO2", "note": "A film that we count as having left this phase is 0.44 J/m² lower in r²SCAN+rVV10. Any faces with which it leaves its phase are passed over, so its faces needn't be those that it has at other thicknesses.", "r²SCAN+rVV10": -1.827, "r²SCAN": -1.586, "PBEsol": -1.565, "LDA": -2.034, "one-shot HSE06": -1.415, "HSE06": -1.417}, {"member": "ZrO2", "note": "A film that we count as having left this phase is 0.28 J/m² lower in r²SCAN+rVV10. Any faces with which it leaves its phase are passed over, so its faces needn't be those that it has at other thicknesses. The bare film that its change counts from is only metastable, 0.54 J/m² over one that has left the phase, in r²SCAN+rVV10.", "r²SCAN+rVV10": -1.774, "r²SCAN": -1.542, "PBEsol": -1.525, "LDA": -1.994, "one-shot HSE06": -1.393, "HSE06": -1.397}, {"member": "Hf0.5Zr0.5O2", "note": "A film that we count as having left this phase is 0.33 J/m² lower in r²SCAN+rVV10. Any faces with which it leaves its phase are passed over, so its faces needn't be those that it has at other thicknesses. The bare film that its change counts from is only metastable, 0.64 J/m² over one that has left the phase, in r²SCAN+rVV10.", "r²SCAN+rVV10": -1.802, "r²SCAN": -1.568, "PBEsol": -1.547, "LDA": -2.015, "one-shot HSE06": -1.409, "HSE06": -1.413}], "agreement": {"margin": 0.03, "all methods": {"on_each_member's_sign": {"agree": 3, "disagree": 0}, "on_each_pair's_order": {"agree": 0, "disagree": 0, "too_close_to_tell": 3}}, "r²SCAN against r²SCAN+rVV10": {"on_each_member's_sign": {"agree": 3, "disagree": 0}, "on_each_pair's_order": {"agree": 1, "disagree": 0, "too_close_to_tell": 2}, "mean_difference": 0.236, "mean_absolute_difference_as_percent_of_the_mean_size": 13.1, "mean_absolute_difference_in_changes_between_members_as_percent_of_their_mean_size": 17.0}, "PBEsol against r²SCAN+rVV10": {"on_each_member's_sign": {"agree": 3, "disagree": 0}, "on_each_pair's_order": {"agree": 1, "disagree": 0, "too_close_to_tell": 2}, "mean_difference": 0.255, "mean_absolute_difference_as_percent_of_the_mean_size": 14.2, "mean_absolute_difference_in_changes_between_members_as_percent_of_their_mean_size": 24.5}, "LDA against r²SCAN+rVV10": {"on_each_member's_sign": {"agree": 3, "disagree": 0}, "on_each_pair's_order": {"agree": 1, "disagree": 0, "too_close_to_tell": 2}, "mean_difference": -0.213, "mean_absolute_difference_as_percent_of_the_mean_size": 11.8, "mean_absolute_difference_in_changes_between_members_as_percent_of_their_mean_size": 24.5}, "one-shot HSE06 against r²SCAN+rVV10": {"on_each_member's_sign": {"agree": 3, "disagree": 0}, "on_each_pair's_order": {"agree": 0, "disagree": 0, "too_close_to_tell": 3}, "mean_difference": 0.395, "mean_absolute_difference_as_percent_of_the_mean_size": 22.0, "mean_absolute_difference_in_changes_between_members_as_percent_of_their_mean_size": 58.5}, "HSE06 against r²SCAN+rVV10": {"on_each_member's_sign": {"agree": 3, "disagree": 0}, "on_each_pair's_order": {"agree": 0, "disagree": 0, "too_close_to_tell": 3}, "mean_difference": 0.392, "mean_absolute_difference_as_percent_of_the_mean_size": 21.8, "mean_absolute_difference_in_changes_between_members_as_percent_of_their_mean_size": 62.3}}}, {"quantity": "the mean surface stress, in N/m", "methods_and_checks": ["Single points, in VASP unless another code is named, on r²SCAN+rVV10 structures that the learned potential PET-MAD searched, at 0 K with static nuclei. One-shot HSE06 is HSE06's energy and levels on r²SCAN+rVV10's orbitals, without self-consistency. It hasn't been checked against measurements. A search with twice the effort, from another seed, found a lower form, by over 0.02 J/m², in 3 of 34 films with an ending or moved ions that keep their phase. The largest gain was 0.09 J/m², or 8% of their mean surface energy. The records give the forms so found, but a film with no such start may have missed as much."], "members": [{"member": "HfO2", "note": "A film that we count as having left this phase is 0.44 J/m² lower in r²SCAN+rVV10. Any faces with which it leaves its phase are passed over, so its faces needn't be those that it has at other thicknesses.", "r²SCAN+rVV10": -1.32}, {"member": "ZrO2", "note": "A film that we count as having left this phase is 0.28 J/m² lower in r²SCAN+rVV10. Any faces with which it leaves its phase are passed over, so its faces needn't be those that it has at other thicknesses. The bare film that its change counts from is only metastable, 0.54 J/m² over one that has left the phase, in r²SCAN+rVV10.", "r²SCAN+rVV10": -0.99}, {"member": "Hf0.5Zr0.5O2", "note": "A film that we count as having left this phase is 0.33 J/m² lower in r²SCAN+rVV10. Any faces with which it leaves its phase are passed over, so its faces needn't be those that it has at other thicknesses. The bare film that its change counts from is only metastable, 0.64 J/m² over one that has left the phase, in r²SCAN+rVV10.", "r²SCAN+rVV10": -1.56}]}]}